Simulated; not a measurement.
{"formula": "C6H3CsN2O6", "space_group": "P-1", "property": "band gap under pressure", "method": {"name": "r²SCAN+rVV10, from cells of slightly less and more volume with the shape and atoms relaxed, at 0 K", "program": "dft", "known_error": "In our tests of r²SCAN on nine mostly stiff crystals without moments, the gap's dE/d ln V was on average 1.0 eV from the measured one and its dE/dP 7 meV per GPa, though a soft crystal's error per GPa can be many times that."}, "notes": ["The remaining notes are on the crystal's structure and ground state.", "The gap in r²SCAN+rVV10 is typically 20 to 30% too narrow, by our tests."], "caution": "The crystal's structure or ground state is in some doubt; see the notes after the results.", "values": {"gap_slope_with_pressure_meV_per_GPa": -111, "gap_slope_with_log_volume_eV": 1.95, "least_direct_gap_slope_with_log_volume_eV": 1.68, "hydrostatic_bulk_modulus_GPa": 17.6}, "structure": {"cell": {"a": 6.763, "b": 7.523, "c": 9.287, "alpha": 92, "beta": 112.87, "gamma": 106.3}, "sites": [["Cs", "2i", 0.2164, 0.1225, 0.4013], ["C", "2i", 0.2116, 0.3797, 0.7914], ["C", "2i", 0.2149, 0.3481, 0.9434], ["C", "2i", 0.2427, 0.5756, 0.7654], ["C", "2i", 0.2527, 0.4861, 0.0599], ["C", "2i", 0.2708, 0.7133, 0.88], ["C", "2i", 0.2783, 0.6741, 0.0265], ["O", "2i", 0.1864, 0.2478, 0.6937], ["O", "2i", 0.2623, 0.4429, 0.2003], ["O", "2i", 0.2646, 0.8011, 0.6063], ["O", "2i", 0.2621, 0.5274, 0.525], ["O", "2i", 0.3039, 0.9762, 0.1009], ["O", "2i", 0.3341, 0.7899, 0.2756], ["N", "2i", 0.2554, 0.6367, 0.6243], ["N", "2i", 0.308, 0.8206, 0.1378], ["H", "2i", 0.1955, 0.2062, 0.9685], ["H", "2i", 0.2925, 0.5614, 0.2674], ["H", "2i", 0.2961, 0.8563, 0.8583]], "relaxed_in": "r²SCAN+rVV10", "starting_structure": "a measured one from the Crystallography Open Database"}, "ground_state": {"method": "r²SCAN+rVV10", "program": "dft", "energy_above_hull_meV_per_atom": 514, "band_gap_eV": 1.62, "magnetic_order": "none"}, "notes_on_the_results": {"notes": ["With 2% less and more volume (steps of 0.02 in ln V), and the shape and atoms relaxed, the pressure changes by +0.38 and −0.32 GPa, which is a bulk modulus of 17.6 GPa. Each 1% of volume changes a by 0.55%, b by 0.18% and c by 0.21%, and the angles too.", "The r²SCAN+rVV10 gap changes by −37 meV when squeezed and by +41 meV when stretched, so dE/d ln V is 1.95 eV and dE/dP is −110.7 meV per GPa.", "The least direct gap changes by −32 meV when squeezed and by +35 meV when stretched, so its dE/d ln V is 1.68 eV and its dE/dP is −95.7 meV per GPa.", "The remaining notes are on the crystal's structure and ground state.", "Its volume ends 6% smaller than in the measured structure from which it began."]}, "run_times": {"this_property": ["r²SCAN+rVV10 relaxation in a fixed cell, 11 runs (36 atoms, 100 k-points): from 24 s (2 steps) to 62 s (8 steps) on 16 vCPUs (AMD EPYC), summing to 8.3 min.", "r²SCAN+rVV10 single point with band energies, 3 runs (36 atoms, 24 k-points, bands at 78 k-points): 16 to 19 s each on 16 vCPUs (AMD EPYC), summing to 54 s.", "Together these used 2.5 vCPU-hours."]}}